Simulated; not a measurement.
{"molecule": "Mn(OH)(Me-amd)", "what": "The cross section and rate for the ionisation of (N,N'-dimethylacetamidinato)(hydroxo)manganese by electrons, with its polarisability, in the gas", "formula": "C4H10MnN2O", "ligands": {"OH": "hydroxo", "Me-amd": "N,N'-dimethylacetamidinato"}, "about": "Each species is calculated as one molecule in vacuum, in its lowest form found. Molecules are chosen to fill series, and some have never been made.", "series": ["The ions of M(OH)(Me-amd), in the gas", "The ions of Mn(OH)X, in the gas"], "method": {"structure": "The lowest form found of the neutral, a sextet, from starts that the learned potential OrbMol-v2 proposed. It was relaxed in ωB97X-D3(BJ), in PySCF.", "cross_section": "The binary-encounter-Bethe (BEB) model of Kim and Rudd (Phys. Rev. A 50, 3954), a formula with no fitted constant, on the binding and kinetic energies of Hartree–Fock orbitals from PySCF 2.15.1. Those are in def2-TZVP. The level with the largest share (99%) of the orbital that ωB97X-D3(BJ)'s ion lacks is moved to ωB97M-V's vertical ionisation energy, as is any that lies above that, and the others keep Hartree–Fock's energies, which are often too deep. The rates depend strongly on those levels, so they're rougher than the peak. It's the total over all the ions that a collision gives, but leaves out excitation followed by autoionisation. Orbitals of like energies are listed together. Atoms beyond Ne have that basis uncontracted, and SBKJC core potentials, after Huo and Kim (Chem. Phys. Lett. 319, 576). Ionisation from those cores is left out.", "on_G₀W₀'s_levels": "The same sum, on ωB97X-D3(BJ)'s orbitals in that basis, with their binding energies from PySCF's G₀W₀ (density-fitted, by analytic continuation), and with no level moved. Each estimates a band of the photoelectron spectrum, without spin–orbit coupling, though beyond about 20 eV a real band often breaks up into satellites. Levels that DFT puts deeper than 40 eV only keep DFT's energies, and are marked so. A level's make-up is Löwdin's, in the free atoms' orbitals. Each spin has levels of its own, which only roughly stand for the ion's multiplets.", "dipole_and_polarisability": "ωB97M-V without its VV10 term, in PySCF, with all electrons in x2c-TZVPPall and diffuse functions. The polarisability is the electronic part alone, from the dipole in small static fields."}, "checks_against_measurements": ["On 1 measured peak cross section of a transition metal's compound, BEB on Hartree–Fock's levels is off by 0.30 Å² (2.0%), but that is too few to judge. BEB on G₀W₀'s levels is off by 9.7%.", "The rates, and the cross sections away from the peak, aren't checked.", "On 23 measured first photoelectron bands of transition metals' compounds (mostly closed shells), G₀W₀ is off by a mean of 0.25 eV (2.6%) and at most 0.7 eV, which passes the limit of 5% that was set beforehand. Their deeper levels aren't checked.", "On 16 measured polarisabilities (of hydrides, halides, three metallocenes and OsO4), ωB97M-V is off by a mean of 0.31 Å³ (3.6%), which passes the limit of 6% that was set beforehand, as do its trends. It had no case like this one, so this counts as unchecked."], "doubts": ["Some of these results are doubtful; see the notes after them."], "vertical_ionisation_energy_eV": {"ωB97M-V": 7.64, "PBE0-D3(BJ)": 7.5, "r²SCAN-D4": 7.36, "B2GP-PLYP-D3(BJ)": 7.73}, "Hartree–Fock_orbitals_[binding_eV,kinetic_eV,electrons]": [[8.6, 45.0, 2, "moved to the ionisation energy"], [10.6, 83.1, 1], [11.1, 73.2, 1], [11.2, 64.6, 1], [11.4, 47.1, 1], [11.5, 56.0, 1], [11.7, 53.1, 1], [12.1, 55.1, 1], [12.2, 44.3, 1], [12.5, 33.6, 1], [12.5, 38.2, 1], [13.9, 98.5, 1], [14.5, 47.6, 1], [14.6, 37.4, 1], [15.1, 32.9, 3], [15.3, 28.4, 2], [15.4, 51.0, 1], [15.6, 86.6, 1], [15.8, 26.5, 1], [15.8, 145.5, 1], [16.0, 52.5, 1], [16.1, 115.4, 2], [16.1, 128.1, 1], [17.0, 25.7, 1], [17.0, 78.1, 1], [17.2, 47.1, 1], [17.7, 36.0, 1], [17.8, 32.0, 1], [18.0, 48.7, 1], [18.1, 58.2, 1], [19.3, 42.3, 2], [23.9, 41.7, 2], [26.0, 37.7, 2], [27.2, 38.5, 2], [31.2, 49.9, 2], [33.1, 73.1, 2], [34.3, 48.9, 2], [59.2, 91.7, 3], [73.6, 94.6, 3], [98.1, 50.2, 1], [110.1, 51.1, 1], [306.5, 436.0, 8], [422.4, 601.9, 4], [556.9, 794.5, 2]], "BEB_cross_section_Å²": {"8 eV": 0.0682, "10 eV": 0.477, "12 eV": 0.995, "15 eV": 2.45, "20 eV": 6.01, "30 eV": 11.7, "50 eV": 16.9, "70 eV": 18.4, "100 eV": 18.5, "200 eV": 15.4, "500 eV": 9.42, "1000 eV": 5.82}, "its_peak": {"eV": 84, "Å²": 18.6}, "BEB_rate_coefficient_for_Maxwellian_electrons_m³_per_s": {"kT = 2 eV": {"value": 6.3e-16, "with_the_methods'_highest_and_lowest_ionisation_energies": [6e-16, 7.3e-16]}, "kT = 3 eV": {"value": 4e-15, "with_the_methods'_highest_and_lowest_ionisation_energies": [3.9e-15, 4.4e-15]}, "kT = 5 eV": {"value": 2.3e-14, "with_the_methods'_highest_and_lowest_ionisation_energies": [2.3e-14, 2.4e-14]}, "kT = 10 eV": {"value": 1.2e-13, "with_the_methods'_highest_and_lowest_ionisation_energies": [1.2e-13, 1.2e-13]}}, "on_G₀W₀'s_levels": {"G₀W₀_levels_[binding_eV,kinetic_eV,electrons,make-up]": [[7.9, 52.4, 1, "84% N 2p"], [8.0, 46.2, 1, "84% N 2p"], [8.6, 122.4, 1, "38% Mn 3d, 26% N 2p"], [9.4, 101.8, 1, "68% O 2p, 25% Mn 3d"], [9.5, 105.5, 1, "40% Mn 3d, 32% O 2p"], [10.2, 56.3, 2, "73% O 2p"], [10.4, 71.2, 1, "39% N 2p, 22% Mn 3d"], [10.7, 50.3, 1, "38% O 2p, 29% N 2p"], [11.0, 47.8, 1, "56% N 2p"], [11.4, 72.8, 1, "24% Mn 3d, 24% C 2p"], [11.5, 95.2, 1, "41% O 2p, 34% Mn 3d"], [11.7, 34.5, 1, "42% C 2p, 35% N 2p"], [11.7, 142.6, 1, "79% Mn 3d"], [11.7, 163.2, 1, "94% Mn 3d"], [12.6, 93.7, 2, "48% Mn 3d"], [13.6, 37.4, 1, "52% C 2p, 25% H 1s"], [13.7, 48.3, 1, "44% C 2p, 22% H 1s"], [14.0, 36.8, 2, "51% C 2p, 28% H 1s"], [14.4, 29.4, 4, "58% C 2p, 32% H 1s"], [14.8, 27.3, 2, "54% C 2p, 31% H 1s"], [14.9, 54.2, 1, "68% O 2p"], [15.3, 64.0, 1, "59% O 2p"], [15.7, 26.8, 2, "56% C 2p"], [16.3, 35.4, 4, "48% C 2p, 25% N 2p"], [17.3, 42.7, 2, "38% C 2p"], [21.2, 43.1, 2, "31% C 2s, 30% H 1s"], [23.0, 38.7, 2, "40% C 2s, 26% H 1s"], [23.8, 39.7, 2, "50% C 2s, 26% H 1s"], [26.5, 50.4, 2, "43% N 2s, 25% C 2p"], [28.7, 73.9, 2, "76% O 2s"], [29.0, 49.6, 2, "41% N 2s, 34% C 2s"], [54.4, 91.8, 3, "100% Mn 3p", "DFT's"], [60.8, 94.0, 3, "100% Mn 3p", "DFT's"], [87.3, 50.1, 1, "99% Mn 3s", "DFT's"], [93.3, 50.9, 1, "99% Mn 3s", "DFT's"], [280.4, 435.5, 8, "99% C 1s", "DFT's"], [391.5, 601.4, 4, "100% N 1s", "DFT's"], [521.0, 793.9, 2, "100% O 1s", "DFT's"]], "BEB_cross_section_Å²": {"8 eV": 0.011, "10 eV": 0.445, "12 eV": 1.34, "15 eV": 3.32, "20 eV": 7.79, "30 eV": 14.3, "50 eV": 20.0, "70 eV": 21.5, "100 eV": 21.4, "200 eV": 17.6, "500 eV": 10.7, "1000 eV": 6.62}, "its_peak": {"eV": 80, "Å²": 21.7}, "BEB_rate_coefficient_for_Maxwellian_electrons_m³_per_s": {"kT = 2 eV": 7.4e-16, "kT = 3 eV": 5e-15, "kT = 5 eV": 3e-14, "kT = 10 eV": 1.5e-13}, "agreement": "Its first level, at 7.90 eV, is 3% above ωB97M-V's vertical ionisation energy. Its peak is 16% above that on Hartree–Fock's levels, and its rate at kT = 3 eV is 25% above theirs."}, "in_ωB97M-V": {"dipole_moment_D": 3.8, "mean_polarisability_Å³": 14.7}, "atoms_in_ωB97X-D3(BJ)_Å": "Mn 0.000 0.000 0.000; O -1.627 -0.820 -0.365; H -2.175 -1.328 0.236; C 1.975 1.812 -2.112; N 1.514 1.163 -0.904; C 2.202 1.189 0.232; C 3.525 1.887 0.413; N 1.613 0.530 1.231; C 2.219 0.450 2.541; H 2.086 2.906 -1.996; H 1.236 1.644 -2.908; H 2.939 1.409 -2.474; H 4.289 1.161 0.731; H 3.867 2.380 -0.505; H 3.444 2.641 1.210; H 2.358 1.442 3.011; H 1.568 -0.136 3.205; H 3.206 -0.050 2.526", "notes_on_the_results": {"doubts": ["In ωB97M-V, Mn(OH)(Me-amd)⁺ at the neutral's structure is a mixture of spins (⟨S²⟩ is 6.98, against 6.00 for a pure quintet), and no energy is corrected for that."]}, "run_times": ["ωB97X-D3(BJ) relaxations of a neutral species, with its vibrations, and its single points in four functionals and with spin–orbit coupling, and its ions at that structure, its Hartree–Fock orbitals and its dipole in small fields, in PySCF (18 atoms): 1,300 s on 8 vCPUs (AMD EPYC).", "ωB97X-D3(BJ) single points of a neutral and its cation, with the neutral's Hartree–Fock orbitals and G0W0 levels, in PySCF (18 atoms): 367 s on 8 vCPUs (Intel Xeon)."]}